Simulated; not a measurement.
{"formula": "La2ScAlO6", "space_group": "P2_1/c", "property": "spin–orbit splittings at the band edges", "method": {"name": "r²SCAN with spin–orbit coupling", "program": "dft", "known_error": "In our tests on 11 semiconductors with no atom heavier than tellurium, r²SCAN's split-off energies were typically 5% under the measured ones (in Carrier and Wei, arXiv:cond-mat/0403409), while its gaps are usually too narrow, and its spin splittings have had only one test against measurement (Sakano et al., arXiv:1205.3005)."}, "notes": ["The bands, and so the gap, were made self-consistent with spin–orbit coupling, with no atom moved.", "The crystal has an inversion, which with time reversal keeps every level twofold, so no band's spins are split.", "Coordinates of k are in the reciprocal axes of the conventional cell.", "The remaining notes are on the crystal's structure and ground state.", "The gap in r²SCAN is typically 20 to 30% too narrow, by our tests."], "structure": {"cell": {"a": 5.555, "b": 5.548, "c": 9.593, "beta": 125.12}, "sites": [["La", "4e", 0.257, 0.0227, 0.7509], ["Sc", "2a", 0, 0, 0], ["Al", "2d", 0.5, 0, 0.5], ["O", "4e", 0.1869, 0.0118, 0.2605], ["O", "4e", 0.2743, 0.7136, 0.0391], ["O", "4e", 0.3273, 0.2322, 0.0394]], "relaxed_in": "r²SCAN", "starting_structure": "a calculated one from the Alexandria database"}, "values": {"r²SCAN_gap_without_the_coupling_eV": 4.83, "r²SCAN_gap_with_the_coupling_eV": 4.84, "valence_top_at": "zone-boundary point k = (0.5, 0, 0)", "conduction_bottom_at": "Γ", "valence_spin_splitting_meV": 0, "valence_spin_splitting_coefficient_α_eV_Å": 0, "conduction_spin_splitting_meV": 0, "conduction_spin_splitting_coefficient_α_eV_Å": 0}, "ground_state": {"method": "r²SCAN", "program": "dft", "energy_above_hull_meV_per_atom": 17, "magnetic_order": "none"}, "notes_on_the_results": {"notes": ["Without the coupling, neither edge is a threefold level that lies clear of the other bands, so no split-off energy is given."]}, "run_times": {"this_property": ["r²SCAN+SOC single point with band energies (20 atoms, 36 k-points, with a search for the band edges over many further k-points): 21 s on 16 vCPUs (AMD EPYC)."]}}